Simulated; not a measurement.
{"formula": "Mn5O8", "space_group": "C2/m", "property": "magnetic ground state among collinear orders", "method": {"name": "r²SCAN+U (U = 1.7 eV on Mn)", "program": "dft", "known_error": "On oxides and halides with a U in our tests, it told rightly whether a magnet has a net moment or is an antiferromagnet in 158 of 184, missed measured ordered moments by 0.3 μB on average, and gave an order to 10 of 11 that really have none. Its competing phases and elements may have used any of our builds. Put on one zero, their energies agreed within 0.13 meV per atom in nine of ten, but about one magnetic run in fifty ended in another state."}, "notes": ["The moments are spins alone, and a site's is that within a sphere whose radius is about 0.4 of its atom's shortest bond.", "A label such as Mn1 counts that element's sites, in the structure's order.", "A crystal with this formula and space group has been made, but this one began from another, predicted structure, and needn't have the same arrangement of atoms.", "In our tests on oxides of divalent Mn or Ni, the gap in r²SCAN with a U was mostly too narrow, by up to 1.8 eV."], "caution": "Some of these results are doubtful; see the notes after them.", "structure": {"cell": {"a": 10.325, "b": 5.673, "c": 7.032, "beta": 131.13}, "sites": [["Mn", "2a", 0, 0, 0], ["Mn", "4h", 0, 0.2517, 0.5], ["Mn", "4i", 0.2667, 0, 0.0037], ["O", "4i", 0.0203, 0, 0.7024], ["O", "4i", 0.4942, 0, 0.3103], ["O", "8j", 0.2126, 0.2346, 0.1388]], "relaxed_in": "r²SCAN+U (U = 1.7 eV on Mn)", "starting_structure": "a calculated one from the Alexandria database"}, "values": {"magnetic_order": "ferrimagnetic", "kind_of_order_is_decided_in_this_method": true, "net_moment_μB_per_formula_unit": 9.0, "magnetisation_T": 0.68, "site_moments_μB": {"Mn1": -4.21, "Mn2": 3.33, "Mn3": 2.61, "O1": -0.05, "O2": -0.04}, "list_of_orders": [{"order": "the ground state's order (spins opposed in all of the Mn1–Mn3 pairs at 2.76 Å, none of the Mn2–Mn2 pairs at 2.82 Å, none of the Mn3–Mn3 pairs at 2.87 Å, all of the Mn1–Mn3 pairs at 3.75 Å, all of the Mn1–Mn2 pairs at 3.84 Å, all at 4.12 Å and none of the Mn3–Mn3 pairs at 5.27 Å)", "energy_meV_per_magnetic_atom": -22}, {"order": "spins opposed in all of the Mn1–Mn3 pairs at 2.76 Å, none of the Mn2–Mn2 pairs at 2.82 Å, half of the Mn3–Mn3 pairs at 2.87 Å, half of the Mn1–Mn3 pairs at 3.75 Å, half of the Mn1–Mn2 pairs at 3.84 Å, all at 4.12 Å and none of the Mn3–Mn3 pairs at 5.27 Å", "energy_meV_per_magnetic_atom": -18.8}, {"order": "spins opposed in all of the Mn1–Mn3 pairs at 2.76 Å, all of the Mn2–Mn2 pairs at 2.82 Å, half of the Mn3–Mn3 pairs at 2.87 Å, half of the Mn1–Mn3 pairs at 3.75 Å, all of the Mn1–Mn2 pairs at 3.84 Å, half at 4.12 Å and all of the Mn3–Mn3 pairs at 5.27 Å", "energy_meV_per_magnetic_atom": -12.1}, {"order": "parallel spins", "energy_meV_per_magnetic_atom": 0}]}, "ground_state": {"method": "r²SCAN+U", "program": "dft", "energy_above_hull_meV_per_atom": 61}, "notes_on_the_results": {"notes": ["By their coarse meshes of k-points, the list's energies can be several meV off.", "Another structure of this formula, a measured one (COD 1514100) in space group C2/m too but with its atoms arranged differently, lies 61 meV per atom below the crystal.", "Spins are opposed in all of the Mn1–Mn3 pairs at 2.74 Å and in none of the Mn2–Mn2 pairs at 2.82 Å.", "This is the lowest state found from 25 collinear starts. The list's distances and energies, per Mn, are from rougher runs with fewer k-points, on the structure relaxed from parallel spins. With the two compared states relaxed and with the full k-points, this state lies 25 meV per Mn below parallel spins. The list leaves out further states, from −11.7 up.", "The electrons with a U may settle in several states, and this is the lowest that a search found in this cell."]}}